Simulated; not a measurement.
{"material": "P4₂/mnm RuO₂(110) on I4₁md NbP(101)", "family": "joints between two conductors", "design": {"substrate": "NbP", "film": "RuO2", "fit": 1}, "method": "One abrupt interface between two stoichiometric slabs in vacuum, at 0 K, with the film strained to the substrate. Indices are on the axes of each space group's standard setting. Each crystal was relaxed beforehand in r²SCAN+rVV10 in VASP. The learned potential PET-MAD ranked its faces and endings, and with D3 chose the arrangement, and but for magnetic metals and some other magnets set the film's thinning and inner displacements and each slab's far face, which DFT holds as they are. r²SCAN+rVV10 in our DFT code (PAW, 480 eV, dipole correction) relaxed up to 6 Å on each side of the interface, and the same atoms of each slab alone, for up to three pairs of endings. The values are those of the pair with the highest work of separation less the cost of its two cuts, which is the potential's less what the bare slabs gain in DFT.", "check_against_measurements": {"summary": "The works were compared with published values for 30 pairs. The 6 pairs of solid elements, whose values rest on estimated surface energies, were 0.27 J/m² off (root mean square), but the 24 of a metal on a carbide, nitride or boride, mostly measured as liquid drops and then raised by 28% (the median by which the solid metals' calculated surface energies exceed their liquids' measured surface tensions), were 1.3 J/m² too high on average, and their differences hardly beat predicting none (1.15 against 1.26 J/m²). The work functions of 41 faces, nearly all of elements, were 0.31 eV off, and 0.11 eV too low on average. Works between other compounds, and the distance, are unchecked. About a fifth of the library was added after this comparison: most of its magnets, ordered alloys and semimetals, every crystal of over 24 atoms, and those with Pr, Nd or a noble gas.", "properties": {"work of separation": {"bar": "missed, with an error in a change of 1.18 J/m², against a bar of 0.45 and 1.44 for predicting no change", "least_change_taken_as_resolved": "1.45 J/m²"}, "contact potential": {"bar": "missed, with an error in a change of 0.41 eV, against a bar of 0.30 and 0.82 for predicting no change", "least_change_taken_as_resolved": "0.45 eV"}}}, "warnings": ["Nothing tests how far the two crystals would react in time, or whether this interface could be grown. Other faces, endings or oxygen contents can give very different values."], "caution": "Some of these results are doubtful; see the notes after them.", "substrate": {"formula": "NbP", "space_group": "I4_1md", "lattice_lengths_A": [3.334, 3.334, 11.399], "face": "(101)", "cells_in_the_ending": 1, "outer_planes_before_relaxing": "P, Nb at 0.5 Å, Nb at 1.3 Å, P at 2.4 Å", "on_the_relaxed_bare_face": "each element's outermost atom lies at a depth of 0.0 Å for P and 0.5 Å for Nb", "bare_work_function_eV": 4.5}, "film": {"formula": "RuO2", "space_group": "P4_2/mnm", "lattice_lengths_A": [4.469, 4.469, 3.11], "face": "(110)", "cells_in_the_ending": 1, "outer_planes_before_relaxing": "O, Ru₂O₂ at 1.2 Å, O at 2.5 Å", "on_the_relaxed_bare_face": "each element's outermost atom lies at a depth of 0.0 Å for O and 1.1 Å for Ru", "note": "The lattice lengths are the unstrained crystal's, and the bare levels the strained film's.", "bare_work_function_eV": 5.48}, "fit": "4 cells of RuO₂(110) on 4 of NbP(101), with [001] along [1-1-1], in 79.2 Å² and 160 atoms; the film is strained by +2.8% and −2.0% in the plane and +0.4% along its normal", "values": {"work_of_separation_J_per_m2": 2.83, "shortest_distance_across_A": 1.67, "contact_potential_eV": 0.98}, "standard_errors": {}, "definitions": {"work_of_separation_J_per_m2": "The energy to part the interface into two relaxed slabs, with the film still strained.", "shortest_distance_across_A": "The shortest distance between an atom of the substrate and one of the film.", "contact_potential_eV": "The film's work function less the substrate's, on the bare faces that join."}, "search": ["the learned potential PET-MAD, with D3's dispersion, relaxed 32 placings of 2 pairs of endings, and has a work of separation of 2.84 J/m² for this one", "NbP ends, before relaxing and in one cell of its face, in P, Nb at 0.5 Å, Nb at 1.3 Å, P at 2.4 Å", "RuO₂ ends, before relaxing and in one cell of its face, in O, Ru₂O₂ at 1.2 Å, O at 2.5 Å"], "other_endings": ["in the same DFT with NbP ending in P, P at 0.8 Å, Nb at 1.3 Å, Nb at 2.1 Å, which ranks 0.91 J/m² behind: contact potential −0.01 eV and work of separation 2.09 J/m², with a bare work function of 5.49 eV for NbP and O–P nearest across (its joined cell's furthest atom, of O, moved 0.66 Å)"], "bonding": "shortest distance across 1.67 Å (O–P, the film's atom first); contacts within 1.17 times their covalent radii and 0.7 Å of both atoms' shortest: O–P 2.5 per nm² at 1.67–1.68 Å, O–Nb 13.9 per nm² at 2.04–2.28 Å, Ru–P 5.1 per nm² at 2.25–2.87 Å, Ru–Nb 3.8 per nm² at 2.74–3.43 Å", "structure": {"cell_A": [[1.667, 5.938, 0.0], [-11.67, 5.938, 0.0], [0.0, 0.0, 38.4]], "symbols": "P Nb Nb P P Nb Nb P P Nb Nb P P Nb Nb P P Nb Nb P P Nb Nb P P Nb Nb P P Nb Nb P P Nb Nb P P Nb Nb P P Nb Nb P P Nb Nb P P Nb Nb P P Nb Nb P P Nb Nb P P Nb Nb P O Ru Ru O O O O Ru Ru O O O O Ru Ru O O O O Ru Ru O O O O Ru Ru O O O O Ru Ru O O O O Ru Ru O O O O Ru Ru O O O O Ru Ru O O O O Ru Ru O O O O Ru Ru O O O O Ru Ru O O O O Ru Ru O O O O Ru Ru O O O O Ru Ru O O O O Ru Ru O O O", "substrate_atoms": 64, "positions_from_the_learned_potential_A": [[-6.68, 7.71, 6.83], [-10.0, 5.63, 8.04], [-8.34, 8.24, 8.68], [-6.67, 10.11, 9.18], [-6.67, 6.92, 10.07], [-8.33, 10.54, 11.1], [-8.33, 7.35, 11.91], [-6.67, 9.17, 12.44], [-6.67, 5.97, 13.24], [-8.33, 9.6, 14.29], [-8.34, 6.37, 15.1], [-6.7, 8.2, 15.6], [-8.33, 10.92, 16.46], [-8.35, 8.68, 17.47], [-8.23, 5.36, 18.5], [-6.59, 7.19, 18.66], [-3.35, 7.71, 6.83], [-6.67, 5.63, 8.04], [-5.0, 8.24, 8.68], [-5.0, 4.17, 9.18], [-3.34, 6.92, 10.07], [-6.67, 4.6, 11.1], [-5.0, 7.35, 11.91], [-5.0, 3.23, 12.44], [-3.33, 5.97, 13.24], [-6.69, 3.66, 14.3], [-5.02, 6.37, 15.11], [-3.36, 8.21, 15.57], [-6.72, 4.99, 16.48], [-5.06, 8.61, 17.41], [-5.23, 5.02, 18.52], [-3.27, 7.57, 18.76], [-10.01, 7.71, 6.83], [0.0, 5.63, 8.04], [-0.0, 2.3, 8.68], [-10.0, 10.11, 9.18], [-10.0, 6.92, 10.07], [0.0, 4.6, 11.1], [0.0, 1.41, 11.91], [-10.0, 9.17, 12.44], [-10.0, 5.97, 13.24], [0.03, 3.68, 14.29], [0.02, 0.43, 15.1], [-9.99, 8.24, 15.59], [-0.03, 5.06, 16.46], [-0.0, 2.78, 17.39], [-10.17, 11.09, 18.45], [-10.07, 6.99, 18.16], [-1.68, 1.77, 6.83], [-3.33, 5.63, 8.04], [-3.33, 2.3, 8.68], [-1.67, 4.17, 9.18], [-1.67, 0.98, 10.07], [-3.33, 4.6, 11.1], [-1.67, 7.35, 11.91], [-1.67, 3.23, 12.44], [0.0, 5.97, 13.24], [-3.34, 3.68, 14.31], [-1.67, 6.41, 15.11], [-1.59, 2.28, 15.5], [-3.36, 5.06, 16.53], [-3.25, 2.67, 17.23], [-1.61, 5.55, 18.47], [-1.58, 1.39, 18.58], [-6.58, 6.0, 31.57], [-3.45, 5.26, 30.29], [-7.0, 4.52, 30.47], [-5.06, 4.08, 30.45], [-2.68, 3.46, 30.45], [-6.58, 6.0, 29.17], [-3.45, 5.26, 28.43], [-6.58, 6.0, 27.23], [-3.87, 3.78, 27.2], [-1.95, 3.35, 27.21], [-5.79, 4.2, 27.22], [-3.45, 5.26, 25.98], [-6.57, 6.0, 25.28], [-3.45, 5.26, 24.07], [-6.99, 4.52, 24.03], [-5.07, 4.09, 24.06], [-2.65, 3.45, 24.06], [-6.59, 5.98, 22.78], [-3.42, 5.18, 22.18], [-6.55, 6.11, 20.74], [-3.76, 3.76, 20.94], [-1.92, 3.29, 20.9], [-5.71, 4.26, 20.53], [-3.38, 5.24, 19.64], [-5.75, 8.97, 31.57], [-4.29, 2.29, 30.29], [-6.16, 7.49, 30.47], [-4.22, 7.05, 30.45], [-1.85, 6.43, 30.45], [-5.75, 8.97, 29.17], [-4.28, 2.29, 28.43], [-5.74, 8.97, 27.23], [-3.03, 6.75, 27.2], [-1.11, 6.32, 27.21], [-4.95, 7.17, 27.22], [-4.28, 2.29, 25.98], [-5.74, 8.97, 25.28], [-4.28, 2.29, 24.06], [-6.16, 7.49, 24.01], [-4.24, 7.06, 24.04], [-1.82, 6.43, 24.05], [-5.71, 9.03, 22.78], [-4.27, 2.3, 22.13], [-5.73, 8.95, 20.82], [-3.08, 6.78, 20.94], [-1.17, 6.26, 20.58], [-4.95, 7.2, 21.09], [-4.12, 3.1, 19.06], [-1.16, 1.55, 31.57], [-9.71, 6.74, 30.29], [0.09, 6.0, 30.47], [-9.64, 11.51, 30.45], [-8.94, 4.95, 30.45], [-1.16, 1.55, 29.17], [-9.7, 6.75, 28.43], [-1.16, 1.55, 27.23], [-10.12, 5.26, 27.2], [-8.2, 4.84, 27.21], [1.3, 5.69, 27.22], [-9.7, 6.75, 25.98], [-1.15, 1.55, 25.28], [-9.7, 6.74, 24.05], [0.09, 5.99, 24.02], [-9.66, 11.52, 24.06], [-8.91, 4.95, 24.05], [-1.13, 1.5, 22.81], [-9.7, 6.71, 22.12], [-1.14, 1.53, 20.82], [-10.1, 5.21, 20.86], [-8.16, 4.83, 20.55], [1.31, 5.62, 20.54], [-9.53, 6.79, 19.72], [-0.33, 4.52, 31.57], [-8.87, 9.71, 30.29], [-0.75, 3.03, 30.47], [-10.47, 8.54, 30.45], [-8.1, 7.92, 30.45], [-0.33, 4.52, 29.17], [-8.87, 9.71, 28.43], [-0.32, 4.52, 27.23], [-9.29, 8.23, 27.2], [-7.36, 7.8, 27.21], [0.47, 2.72, 27.22], [-8.87, 9.72, 25.98], [-0.32, 4.52, 25.28], [-8.87, 9.72, 24.08], [-0.73, 3.04, 24.01], [-10.49, 8.55, 24.04], [-8.07, 7.92, 24.03], [-0.31, 4.53, 22.73], [-8.92, 9.77, 22.16], [-0.32, 4.4, 20.59], [-9.27, 8.29, 21.01], [-7.38, 7.9, 21.09], [0.5, 2.65, 20.81], [-8.9, 9.62, 19.37]], "relaxed_positions_A": [[-6.68, 7.71, 6.83], [-10.0, 5.63, 8.04], [-8.34, 8.24, 8.68], [-6.67, 10.11, 9.18], [-6.67, 6.92, 10.07], [-8.33, 10.54, 11.1], [-8.33, 7.35, 11.91], [-6.67, 9.17, 12.44], [-6.67, 5.97, 13.24], [-8.33, 9.59, 14.29], [-8.35, 6.38, 15.12], [-6.71, 8.2, 15.61], [-8.33, 10.9, 16.46], [-8.36, 8.69, 17.51], [-8.24, 5.38, 18.49], [-6.54, 7.18, 18.69], [-3.35, 7.71, 6.83], [-6.67, 5.63, 8.04], [-5.0, 8.24, 8.68], [-5.0, 4.17, 9.18], [-3.34, 6.92, 10.07], [-6.67, 4.6, 11.1], [-5.0, 7.35, 11.91], [-5.0, 3.23, 12.44], [-3.33, 5.97, 13.24], [-6.69, 3.66, 14.31], [-5.01, 6.38, 15.11], [-3.37, 8.22, 15.57], [-6.7, 5.01, 16.5], [-5.06, 8.63, 17.45], [-5.21, 4.96, 18.56], [-3.28, 7.79, 18.92], [-10.01, 7.71, 6.83], [0.0, 5.63, 8.04], [0.0, 2.3, 8.68], [-10.0, 10.11, 9.18], [-10.0, 6.92, 10.07], [0.0, 4.6, 11.1], [0.0, 1.41, 11.91], [-10.0, 9.17, 12.44], [-10.0, 5.97, 13.24], [0.03, 3.68, 14.3], [0.03, 0.43, 15.12], [-9.99, 8.24, 15.6], [-0.05, 5.06, 16.46], [-0.02, 2.77, 17.4], [-10.11, 11.09, 18.43], [-10.08, 7.0, 18.16], [-1.68, 1.77, 6.83], [-3.33, 5.63, 8.04], [-3.33, 2.3, 8.68], [-1.67, 4.17, 9.18], [-1.67, 0.98, 10.07], [-3.33, 4.6, 11.1], [-1.67, 7.35, 11.91], [-1.67, 3.23, 12.44], [0.0, 5.97, 13.24], [-3.34, 3.68, 14.31], [-1.68, 6.4, 15.11], [-1.61, 2.28, 15.49], [-3.36, 5.08, 16.55], [-3.25, 2.67, 17.23], [-1.64, 5.56, 18.5], [-1.59, 1.36, 18.54], [-6.59, 6.02, 31.58], [-3.46, 5.27, 30.31], [-7.01, 4.53, 30.49], [-5.06, 4.1, 30.46], [-2.69, 3.48, 30.46], [-6.59, 6.02, 29.19], [-3.46, 5.28, 28.44], [-6.58, 6.02, 27.25], [-3.88, 3.79, 27.22], [-1.95, 3.37, 27.23], [-5.8, 4.22, 27.23], [-3.46, 5.28, 25.99], [-6.58, 6.02, 25.29], [-3.46, 5.29, 24.11], [-7.0, 4.54, 24.02], [-5.09, 4.12, 24.08], [-2.65, 3.47, 24.09], [-6.6, 6.0, 22.79], [-3.42, 5.21, 22.24], [-6.55, 6.11, 20.74], [-3.73, 3.8, 21.03], [-1.91, 3.32, 20.91], [-5.67, 4.28, 20.56], [-3.4, 5.31, 19.67], [-5.76, 8.99, 31.58], [-4.3, 2.3, 30.31], [-6.17, 7.5, 30.49], [-4.23, 7.07, 30.46], [-1.86, 6.45, 30.46], [-5.75, 8.99, 29.19], [-4.29, 2.31, 28.44], [-5.75, 8.99, 27.25], [-3.04, 6.76, 27.22], [-1.12, 6.33, 27.23], [-4.96, 7.19, 27.23], [-4.29, 2.31, 25.99], [-5.75, 8.99, 25.29], [-4.28, 2.31, 24.09], [-6.17, 7.51, 24.02], [-4.26, 7.09, 24.06], [-1.81, 6.45, 24.08], [-5.73, 9.04, 22.77], [-4.25, 2.33, 22.17], [-5.72, 8.96, 20.8], [-3.08, 6.85, 20.95], [-1.17, 6.24, 20.57], [-4.95, 7.21, 21.11], [-3.99, 3.21, 19.05], [-1.17, 1.56, 31.58], [-9.72, 6.76, 30.31], [0.08, 6.02, 30.49], [-9.65, 11.52, 30.46], [-8.95, 4.96, 30.46], [-1.17, 1.56, 29.19], [-9.71, 6.76, 28.44], [-1.17, 1.57, 27.25], [-10.13, 5.28, 27.22], [-8.21, 4.85, 27.23], [1.29, 5.7, 27.23], [-9.71, 6.76, 25.99], [-1.16, 1.56, 25.29], [-9.71, 6.76, 24.09], [0.08, 6.01, 24.01], [-9.68, 11.54, 24.07], [-8.91, 4.96, 24.07], [-1.15, 1.53, 22.8], [-9.7, 6.73, 22.17], [-1.13, 1.55, 20.78], [-10.1, 5.23, 20.95], [-8.17, 4.84, 20.54], [1.32, 5.62, 20.57], [-9.56, 6.77, 19.74], [-0.34, 4.53, 31.58], [-8.88, 9.73, 30.31], [-0.75, 3.05, 30.49], [-10.48, 8.55, 30.46], [-8.11, 7.93, 30.46], [-0.34, 4.53, 29.19], [-8.88, 9.73, 28.44], [-0.33, 4.53, 27.25], [-9.29, 8.25, 27.22], [-7.37, 7.82, 27.23], [0.46, 2.73, 27.23], [-8.88, 9.73, 25.99], [-0.33, 4.53, 25.29], [-8.88, 9.73, 24.1], [-0.75, 3.05, 24.01], [-10.51, 8.56, 24.06], [-8.07, 7.93, 24.06], [-0.31, 4.54, 22.76], [-8.9, 9.77, 22.18], [-0.32, 4.41, 20.6], [-9.27, 8.27, 21.04], [-7.41, 7.9, 21.05], [0.55, 2.66, 20.82], [-8.91, 9.65, 19.41]], "largest_force_eV_per_A": 0.069}, "notes_on_the_results": {"warnings": ["The crystals have begun to react or mix, and the values include that. These atoms have lost at least half of their shortest bonds to their own crystal, and are bonded to the other: 1 O of RuO₂ (from Ru to P)."]}, "run_times": ["structure search with the learned potential PET-MAD and D3 (160 atoms): 357 s on 16 vCPUs (AMD EPYC).", "r²SCAN+rVV10 relaxation of a slab in our DFT code, 5 runs (64 to 160 atoms): 69 to 763 s each on 16 vCPUs (AMD EPYC, Intel Xeon).", "r²SCAN+rVV10 single point of a slab in our DFT code, 2 runs (160 atoms): 211 to 399 s each on 60 vCPUs (Intel Xeon).", "r²SCAN+rVV10 single point of a slab in our DFT code, 3 runs (64 to 96 atoms): 55 to 176 s each on 16 vCPUs (AMD EPYC, Intel Xeon)."]}